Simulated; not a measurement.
{"formula": "KNa2NpO4", "space_group": "Fmmm", "property": "Bader charges", "method": {"name": "r²SCAN+U (U = 1 eV on Np), with Bader's analysis of the density", "program": "our DFT code", "known_error": "In our tests on over 100 crystals, our DFT code's and VASP's mean charges of an element differed by 0.01 e in the median, and by about 0.3 e at most, in perchlorates, where our DFT code's match a calculation with all the electrons."}, "notes": ["Sites are numbered by element in the order of the structure's list, and are given only where an element's atoms differ by 0.05 e or more.", "A Bader charge is not an oxidation state: in a salt it's usually smaller, and in an alloy it also counts how the atoms share the space.", "Our own script averages the atoms' charges, and gives any maximum of the density on a bond between two like atoms of a non-metal or metalloid to those atoms.", "The values leave out spin–orbit coupling.", "The remaining notes are on the crystal's structure and ground state.", "The ground state's moments on neptunium are the spins alone, without the orbital moments that spin–orbit coupling brings. The real moments on neptunium, and their order, may be quite different, or they may vanish.", "With spin–orbit coupling a gap in r²SCAN+U is usually too narrow, so it needn't be nearer the real one than the gap without.", "r²SCAN+U can choose the wrong magnetic order, or give one to a crystal that really has none."], "caution": "The crystal's structure or ground state is in some doubt; see the notes after the results.", "values": {"mean_charges_e": {"K": 0.8, "Na": 0.87, "Np": 2.59, "O": -1.28}, "charges_of_unlike_sites_e": {"O1": -1.37, "O2": -1.33, "O3": -1.21}, "mean_basin_volumes_Å3": {"K": 17.3, "Na": 8.3, "Np": 16.0, "O": 16.1}}, "structure": {"cell": {"a": 7.08, "b": 9.528, "c": 13.567}, "sites": [["K", "8i", 0, 0, 0.112], ["Na", "8e", 0.25, 0.25, 0], ["Na", "8f", 0.25, 0.25, 0.25], ["Np", "8i", 0, 0, 0.3677], ["O", "8d", 0.25, 0, 0.25], ["O", "8g", 0.3034, 0, 0], ["O", "16m", 0, 0.2066, 0.3717]], "relaxed_in": "r²SCAN+U (U = 1 eV on Np)", "starting_structure": "a calculated one, made by putting other elements into a structure from the Materials Project or the Crystallography Open Database and relaxing it with the learned potential PET-OMat"}, "ground_state": {"method": "r²SCAN+U", "program": "our DFT code", "energy_above_hull_meV_per_atom": 18, "magnetic_order": "antiferromagnetic"}, "notes_on_the_results": {"notes": ["The remaining notes are on the crystal's structure and ground state.", "An order of the f orbitals strains the crystal by up to 0.3% and shifts atoms by up to 0.01 Å, which is averaged out in the structure that is given.", "The ground state's band edges weren't searched for again with spin–orbit coupling, so its gap with that may be too wide."]}, "run_times": {"this_property": ["Our DFT code, r²SCAN+U single point with Bader charges (32 atoms, 96 k-points, spin-polarised): 2.5 min on 16 vCPUs (Intel Xeon)."]}}